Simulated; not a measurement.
{"formula": "Y2MgS4", "space_group": "Fd-3m", "property": "large polarons", "method": {"name": "r²SCAN, by Fröhlich's model and Feynman's solution of it, from the band masses, the Born charges and the vibrations at Γ", "program": "dft", "known_error": "In our tests on six simple semiconductors and halides, the electrons' coupling lay within 20% of the value that follows from measurements in five (listed by Devreese, arXiv:cond-mat/0004497) and was half of it in CuCl (whose measured phonon we took from memory), and holes, edges of d or f bands and compounds of Pb, Bi or Po weren't tested."}, "notes": ["Masses are in electron masses, at the polar phonons' energy from each band edge, and α is the Fröhlich coupling. The model leaves out short-range forces, which can trap a carrier whatever its α.", "The remaining notes are on the crystal's structure and ground state.", "The gap in r²SCAN is typically 20 to 30% too narrow, by our tests."], "values": {"electron_frohlich_coupling": 1.45, "electron_polaron_binding_meV": 62, "electron_polaron_mass_m_e": 0.6, "hole_frohlich_coupling": 2.27, "hole_polaron_binding_meV": 99, "hole_polaron_mass_m_e": 2.1, "mean_longitudinal_polar_phonon_meV": 42}, "structure": {"origin_choice": 2, "cell": {"a": 11.141}, "sites": [["Y", "16c", 0, 0, 0], ["Mg", "8b", 0.375, 0.375, 0.375], ["S", "32e", 0.2456, 0.2456, 0.2456]], "relaxed_in": "r²SCAN", "starting_structure": "a calculated one from the Materials Project"}, "ground_state": {"method": "r²SCAN", "program": "dft", "energy_above_hull_meV_per_atom": 11, "magnetic_order": "none"}, "notes_on_the_results": {"notes": ["ε∞ is 4.91 and ε₀ is 11.8, and 1/ε∞ − 1/ε₀, as a mean over directions, is 0.119. The longitudinal polar modes that screen most lie between 30 and 46 meV.", "Electrons, at Γ: the conductivity mass is 0.46, and α uses ⟨√m⟩² = 0.46. Summed over the polar modes, α is 1.45, and with a mean phonon of 42 meV the length √(ħ/2mω) is 14.0 Å. The polaron is bound by 62.4 meV, and its mass is 0.60.", "Holes, at Γ: the conductivity mass is 1.3, and α uses ⟨√m⟩² = 1.1, over 3 bands. Summed over the polar modes, α is 2.27, and with a mean phonon of 42 meV the length √(ħ/2mω) is 8.9 Å. The polaron is bound by 99.0 meV, and its mass is 2.1. The bands' mixing, which is left out, would make the polaron heavier. By direction and band, the masses run from about 0.29 to 2.8 or more, so one mass stands for them only roughly."]}, "run_times": {"this_property": ["r²SCAN DFPT Γ-point phonons, permittivity and Born charges with their ground state (14 atoms, 4×4×4 k-mesh, further k-points of its own for the field's response): 35 s on 16 vCPUs (AMD EPYC).", "r²SCAN single point with band energies (14 atoms, 3×3×3 k-mesh, bands at 49 k-points): 6 s on 16 vCPUs (AMD EPYC).", "Together these used 11 vCPU-minutes."]}}